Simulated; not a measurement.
{"material": "amorphous Ba₀.₈Al₀.₂O₁.₁ on 4H-SiC", "family": "amorphous insulators on GaN and silicon carbide", "design": {"channel": "4H-SiC", "host": "Ba", "guest": "Al", "share": 0.2, "nitrogen": 0}, "what": "one cell of amorphous Ba₀.₈Al₀.₂O₁.₁", "formula": "Al10Ba40O55", "method": "Quenched from the melt with the learned potential PET-MAD, which also gave the vibrations, and relaxed with its cell in r²SCAN (our DFT code). The gap with vibrations is from one snapshot, so its difference from the gap at rest is noisy. A gap is at Γ. It passes over one filled level for every 20 anions, and up to as many empty ones that are spread over fewer than ten atoms. Our DFT code is version 0.2.0, and VASP is version 6.6.1, in our patched build r10. PET-MAD gives forces in two ways, as the gradient of its energy and by a quicker direct prediction, which needn't agree with it. This cell was quenched with the gradient, and the glasses in the method's own check against measurements with the direct forces. The optical permittivity is from r²SCAN in VASP.", "check_against_measurements": {"summary": "Barriers for holes were compared with 18 photoemission values from three groups, mostly of simple oxides on GaN. A change of insulator within one group's values was 0.63 eV off, against 1.03 eV for predicting no change, but among the metal oxides alone it was hardly better than predicting no change. Barriers for electrons failed the same check (1.6 eV off, no better than no change), and oxynitrides, the interface's own dipole and the other properties are unchecked.", "properties": {"barrier for holes": {"bar": "missed, with an error in a change of 0.63 eV, where 0.5 was allowed and predicting no change gives 1.03", "least_change_taken_as_resolved": "0.65 eV"}}, "failed": {"barrier for electrons": "an error in a change of 1.63 eV, against a bar of 0.50 and 1.60 for predicting no change"}}, "known_limit": "Against 12 measured cases on GaN and SiC, ten of this method's conduction edges were within about 0.8 eV, as often high as low. MgO's was about 3 eV too low, and that of an oxide of Al and Ti 1.5 eV too high. So a change in the barrier for electrons between insulators was no better than predicting none.", "caveats": ["By our own rule, a cell is partly crystallised if its cations' strongest Bragg peak is over half a perfect crystal's. Glassy ones have 0.15 to 0.4 of it, and some lie between.", "The hybrid's gaps of these glasses can miss those of real films by about 2 eV either way. Silica's is 9.9 eV against a measured 8.9 (Afanas'ev and Stesmans, 2000), and MgO's barriers on GaN are 2.3 eV for holes and 0.1 for electrons, against a measured 1.2 and 2.8 (Supardan and colleagues, 2019)."], "quench_ps": 13.8, "partly_crystallised": false, "density_g_cm3": 5.011, "optical_permittivity_zz": 3.415, "gap_ev": {"r2scan": 2.91, "hse06": 3.807, "dielectric_dependent_pbe0": 4.886, "dielectric_dependent_pbe0_with_vibrations": 4.597}, "cations": {"Al": {"anions_around": 4.0, "median_bond_angstrom": 1.777}, "Ba": {"anions_around": 5.15, "median_bond_angstrom": 2.666}}, "largest_force_left_ev_angstrom": 0.022, "structure_from_learned_potential": {"lattice_angstrom": [[13.039, 0.0, 0.0], [0.0, 13.039, 0.0], [0.0, 0.0, 13.039]], "sites_fractional": [["O", 0.9757, 0.0886, 0.7014], ["Ba", 0.772, 0.1493, 0.3085], ["O", 0.6611, 0.3769, 0.68], ["Ba", 0.5943, 0.6755, 0.7045], ["O", 0.5136, 0.5215, 0.5423], ["O", 0.4109, 0.5075, 0.7918], ["Ba", 0.3457, 0.6228, 0.6258], ["Ba", 0.0911, 0.9716, 0.318], ["Ba", 0.2577, 0.2206, 0.5037], ["Ba", 0.9601, 0.2701, 0.7848], ["Al", 0.4786, 0.5216, 0.9096], ["Al", 0.9883, 0.5077, 0.8985], ["Ba", 0.3571, 0.8706, 0.926], ["O", 0.8109, 0.5988, 0.1236], ["O", 0.9632, 0.8358, 0.3959], ["Ba", 0.519, 0.6634, 0.3946], ["Ba", 0.7883, 0.6808, 0.9376], ["O", 0.5276, 0.1594, 0.8222], ["O", 0.912, 0.3331, 0.5821], ["Ba", 0.9884, 0.5173, 0.1439], ["O", 0.8696, 0.3107, 0.2367], ["O", 0.5351, 0.3975, 0.1729], ["Ba", 0.6367, 0.9281, 0.1993], ["Al", 0.8765, 0.9644, 0.0805], ["Ba", 0.7042, 0.4771, 0.5135], ["O", 0.2151, 0.826, 0.3551], ["O", 0.2015, 0.7792, 0.6009], ["Ba", 0.7349, 0.2129, 0.6344], ["O", 0.8861, 0.0382, 0.4245], ["Ba", 0.3444, 0.4366, 0.1243], ["Ba", 0.3127, 0.9028, 0.5038], ["Ba", 0.2276, 0.4694, 0.3796], ["O", 0.9836, 0.9174, 0.1521], ["Ba", 0.4063, 0.1388, 0.2403], ["O", 0.0152, 0.6178, 0.9729], ["O", 0.8146, 0.8756, 0.5573], ["O", 0.6466, 0.2608, 0.4342], ["O", 0.2294, 0.4024, 0.9666], ["Ba", 0.0513, 0.8161, 0.9698], ["Ba", 0.9995, 0.1547, 0.5193], ["Ba", 0.1314, 0.0726, 0.0514], ["O", 0.4097, 0.5877, 0.0075], ["Ba", 0.65, 0.1228, 0.956], ["Ba", 0.4439, 0.0752, 0.6837], ["O", 0.9495, 0.7153, 0.6136], ["Ba", 0.4749, 0.3694, 0.6576], ["O", 0.7966, 0.0631, 0.1312], ["Al", 0.8211, 0.7561, 0.6279], ["O", 0.7518, 0.8747, 0.344], ["O", 0.1172, 0.8698, 0.7897], ["Al", 0.5643, 0.1522, 0.447], ["O", 0.1234, 0.289, 0.1277], ["O", 0.6405, 0.5286, 0.3374], ["Ba", 0.173, 0.0706, 0.773], ["O", 0.3698, 0.5671, 0.2859], ["O", 0.3011, 0.2147, 0.7023], ["O", 0.8635, 0.5109, 0.8472], ["O", 0.2247, 0.7837, 0.0327], ["O", 0.4362, 0.1949, 0.4498], ["O", 0.2851, 0.0431, 0.9477], ["Ba", 0.8705, 0.761, 0.2276], ["O", 0.1621, 0.0429, 0.5201], ["O", 0.6888, 0.3001, 0.0427], ["O", 0.0501, 0.5467, 0.3298], ["Ba", 0.701, 0.4007, 0.8648], ["O", 0.2084, 0.1151, 0.2293], ["Ba", 0.0837, 0.7015, 0.4496], ["Ba", 0.4936, 0.3918, 0.3645], ["Ba", 0.5634, 0.6223, 0.1243], ["Ba", 0.7308, 0.4374, 0.1985], ["O", 0.2973, 0.728, 0.7917], ["O", 0.601, 0.5847, 0.8997], ["Al", 0.2294, 0.8233, 0.7269], ["Ba", 0.3684, 0.22, 0.9183], ["O", 0.1089, 0.2722, 0.3617], ["Al", 0.5565, 0.3218, 0.0648], ["O", 0.0687, 0.4907, 0.7922], ["Al", 0.122, 0.3293, 0.9965], ["O", 0.7406, 0.6555, 0.5846], ["O", 0.7953, 0.1926, 0.8415], ["O", 0.5978, 0.0862, 0.561], ["Al", 0.1783, 0.2461, 0.2474], ["Ba", 0.2298, 0.609, 0.9217], ["O", 0.3121, 0.9314, 0.7197], ["Ba", 0.6232, 0.9056, 0.5003], ["O", 0.7962, 0.8549, 0.0605], ["Ba", 0.3099, 0.7462, 0.2077], ["O", 0.4937, 0.2024, 0.0735], ["O", 0.578, 0.0646, 0.3414], ["Ba", 0.9308, 0.5302, 0.6626], ["O", 0.5091, 0.784, 0.205], ["Ba", 0.8855, 0.2273, 0.0568], ["O", 0.2994, 0.3077, 0.2733], ["O", 0.5035, 0.394, 0.9601], ["O", 0.0016, 0.3968, 0.9806], ["Ba", 0.9587, 0.3832, 0.3887], ["Ba", 0.849, 0.9936, 0.8041], ["Al", 0.854, 0.9069, 0.4291], ["O", 0.9382, 0.0153, 0.9699], ["O", 0.4841, 0.7791, 0.5561], ["O", 0.1116, 0.2229, 0.9134], ["Ba", 0.0274, 0.8982, 0.6133], ["O", 0.2644, 0.4432, 0.5654], ["O", 0.7755, 0.7845, 0.7542], ["Ba", 0.2282, 0.3923, 0.7524]]}, "structure_after_r2scan": {"lattice_angstrom": [[13.105, -0.731, -0.148], [-0.731, 12.741, 0.292], [-0.148, 0.292, 13.235]], "sites_fractional": [["O", 0.9904, 0.0664, 0.7167], ["Ba", 0.7698, 0.1351, 0.3053], ["O", 0.6634, 0.392, 0.6529], ["Ba", 0.5577, 0.7173, 0.7791], ["O", 0.4953, 0.5107, 0.4788], ["O", 0.4433, 0.5122, 0.772], ["Ba", 0.3622, 0.6346, 0.5977], ["Ba", 0.0641, 0.9848, 0.3328], ["Ba", 0.267, 0.2165, 0.5085], ["Ba", 0.9556, 0.2551, 0.7962], ["Al", 0.4905, 0.5065, 0.8989], ["Al", 0.0049, 0.5058, 0.8975], ["Ba", 0.3677, 0.891, 0.949], ["O", 0.8674, 0.6082, 0.1328], ["O", 0.9444, 0.8321, 0.4297], ["Ba", 0.5331, 0.6682, 0.3646], ["Ba", 0.8117, 0.6971, 0.9577], ["O", 0.482, 0.0524, 0.8875], ["O", 0.9344, 0.3376, 0.5807], ["Ba", 0.0521, 0.5868, 0.1331], ["O", 0.869, 0.3062, 0.2432], ["O", 0.554, 0.4284, 0.1495], ["Ba", 0.6211, 0.9277, 0.2021], ["Al", 0.8443, 0.9355, 0.0839], ["Ba", 0.7075, 0.5511, 0.5281], ["O", 0.1888, 0.8405, 0.3428], ["O", 0.2095, 0.7631, 0.5942], ["Ba", 0.745, 0.241, 0.603], ["O", 0.8823, 0.0402, 0.4289], ["Ba", 0.3511, 0.4308, 0.1166], ["Ba", 0.3094, 0.922, 0.4793], ["Ba", 0.2708, 0.4775, 0.3784], ["O", 0.9509, 0.932, 0.169], ["Ba", 0.4032, 0.1277, 0.2492], ["O", 0.9998, 0.6363, 0.9299], ["O", 0.8095, 0.8836, 0.5839], ["O", 0.6557, 0.2481, 0.4138], ["O", 0.2436, 0.3622, 0.9559], ["Ba", 0.0725, 0.8293, 0.9512], ["Ba", 0.0001, 0.1498, 0.5391], ["Ba", 0.0965, 0.0696, 0.074], ["O", 0.4164, 0.5747, 0.9771], ["Ba", 0.6493, 0.1228, 0.967], ["Ba", 0.4652, 0.09, 0.7018], ["O", 0.8613, 0.6725, 0.6301], ["Ba", 0.4723, 0.3839, 0.6301], ["O", 0.7788, 0.0512, 0.1022], ["Al", 0.7713, 0.7607, 0.6528], ["O", 0.7302, 0.8684, 0.3724], ["O", 0.1554, 0.8441, 0.7815], ["Al", 0.563, 0.1401, 0.4469], ["O", 0.1503, 0.3084, 0.1464], ["O", 0.6966, 0.5735, 0.3328], ["Ba", 0.1847, 0.0534, 0.7611], ["O", 0.3952, 0.5869, 0.243], ["O", 0.3231, 0.2179, 0.7181], ["O", 0.8925, 0.4416, 0.8434], ["O", 0.2038, 0.7304, 0.0504], ["O", 0.4409, 0.1853, 0.4522], ["O", 0.2298, 0.0177, 0.9593], ["Ba", 0.8386, 0.7439, 0.2643], ["O", 0.1443, 0.0348, 0.5311], ["O", 0.6928, 0.3168, 0.0337], ["O", 0.0993, 0.552, 0.3293], ["Ba", 0.7023, 0.4071, 0.8428], ["O", 0.2064, 0.1158, 0.2371], ["Ba", 0.0886, 0.7053, 0.438], ["Ba", 0.5265, 0.3802, 0.3453], ["Ba", 0.5502, 0.6512, 0.0975], ["Ba", 0.7527, 0.4569, 0.2004], ["O", 0.3476, 0.7437, 0.7727], ["O", 0.6157, 0.5816, 0.9089], ["Al", 0.2608, 0.8211, 0.7083], ["Ba", 0.3622, 0.1956, 0.9402], ["O", 0.1265, 0.2652, 0.371], ["Al", 0.5645, 0.3335, 0.0595], ["O", 0.0968, 0.4949, 0.8024], ["Al", 0.1261, 0.333, 0.0151], ["O", 0.6456, 0.712, 0.6089], ["O", 0.7696, 0.1863, 0.8163], ["O", 0.5993, 0.084, 0.5649], ["Al", 0.195, 0.2489, 0.2598], ["Ba", 0.2428, 0.6201, 0.9029], ["O", 0.3277, 0.9463, 0.6776], ["Ba", 0.6017, 0.8939, 0.5106], ["O", 0.7471, 0.8238, 0.108], ["Ba", 0.3035, 0.7575, 0.2122], ["O", 0.4931, 0.2111, 0.0922], ["O", 0.559, 0.0464, 0.3504], ["Ba", 0.9647, 0.5188, 0.6635], ["O", 0.4698, 0.8305, 0.1194], ["Ba", 0.8814, 0.2714, 0.0633], ["O", 0.3227, 0.3094, 0.2875], ["O", 0.5038, 0.375, 0.9429], ["O", 0.0444, 0.4355, 0.0086], ["Ba", 0.9868, 0.3824, 0.3779], ["Ba", 0.8239, 0.9861, 0.7946], ["Al", 0.8396, 0.9045, 0.4515], ["O", 0.8935, 0.9194, 0.962], ["O", 0.4305, 0.7771, 0.4699], ["O", 0.048, 0.2243, 0.9659], ["Ba", 0.0211, 0.8698, 0.6249], ["O", 0.2758, 0.4351, 0.5673], ["O", 0.7529, 0.7913, 0.7794], ["Ba", 0.2483, 0.3939, 0.7571]]}, "run_times": ["r²SCAN and HSE06 on the channel's crystal in our DFT code (8 atoms): 8 s on 16 vCPUs (Intel Xeon).", "melt and quench of the insulator on the channel with PET-MAD, 10 runs (264 atoms): 744 to 1,580 s each on 16 vCPUs (AMD EPYC, Intel Xeon).", "r²SCAN relaxation of the stack in our DFT code, 10 runs (360 atoms): 208 to 429 s each on 16 vCPUs (AMD EPYC, Intel Xeon).", "melt, quench and vibrations of the glass with PET-MAD, on its energy's gradient, 6 runs (105 atoms): 3,170 to 4,143 s each on 4 vCPUs (AMD EPYC).", "r²SCAN relaxation of the glass in our DFT code, 6 runs (105 atoms): 241 to 567 s each on 16 vCPUs (AMD EPYC).", "levels of the glass in our DFT code, once with HSE06 and twice with dielectric-dependent PBE0, 6 runs (105 atoms): 281 to 592 s each on 16 vCPUs (AMD EPYC, Intel Xeon)."]}